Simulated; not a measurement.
{"formula": "Li2HfF6", "space_group": "P-31m", "property": "point defect", "of": {"defect": "Li vacancy"}, "method": {"name": "HSE06 supercell at one k-point, with the atoms held where r²SCAN left them after a search in PBEsol, and corrected for its size", "program": "VASP 6.6.1, with our DFT code for the band gap and the permittivities, and pydefect 0.10.1 for the correction"}, "notes": ["Charges from +3 to −1 were calculated, in a supercell of 72 atoms whose images lie 9.9 Å apart. There, at one mean-value k-point, away from Γ, VASP relaxed twelve defect structures with PBEsol, and then, with r²SCAN, the best at each charge that the defect held. A relaxation stops, often at its first step in the second functional, once it is predicted to gain under 4 meV more in the first or 8 meV in the second, and that gain is counted. One that runs out of steps may have up to 50 meV left. The size correction (after Kumagai and Oba) uses a static permittivity of 7.9 to 9.8 by axis.", "The remaining notes are on the crystal's structure and ground state.", "The gap of a halide in r²SCAN is typically 25 to 35% too narrow, by our tests."], "caution": "Some of these results are doubtful; see the notes after them.", "values": {"stable_charges": null, "transition_levels": null}, "structure": {"cell": {"a": 4.942, "c": 4.62}, "sites": [["Li", "2c", "1/3", "2/3", 0], ["Hf", "1b", 0, 0, 0.5], ["F", "6k", 0.3293, 0, 0.2442]], "relaxed_in": "r²SCAN", "starting_structure": "a measured one from the Crystallography Open Database"}, "ground_state": {"method": "r²SCAN", "program": "our DFT code", "energy_above_hull_meV_per_atom": 0, "magnetic_order": "none"}, "notes_on_the_results": {"notes": ["VASP then ran HSE06 on four of the defect's structures and on the perfect cell, with the atoms held. Those are the states that were stable in r²SCAN or might become so, and the hybrid hasn't tested any other charge. The valence-band top is the perfect cell's highest level, moved by r²SCAN's step from its k-point to the true top, and the gap of 9.9 eV is HSE06's by our DFT code. These values leave out spin–orbit coupling, which narrows the ground state's gap by 0.08 eV.", "Its levels in HSE06 aren't settled, since not every run finished soundly.", "Counting from the valence-band top, the study from r²SCAN's energies, in the same gap, has (+1/0) at 0.67 eV; (0/−1) at 1.35 eV.", "These further numbers aren't settled. By HSE06's own states, at +1, 0 and −1, (+1/0) lies 1.08 eV above the valence-band top, and (0/−1) lies 1.22 eV above the valence-band top.", "The remaining notes are on the crystal's structure and ground state.", "Learned potentials relaxed some other structures of this formula and put them higher, and DFT didn't calculate them, so one may still be lower."], "on_the_method": {"known_error": "This sort of defect wasn't checked systematically, but donors' levels deeper than 0.1 eV were 0.3 eV from measured ones on average, and anion vacancies' 0.5 eV."}}, "run_times": {"this_property": ["Our DFT code, r²SCAN single point (9 atoms, 5×5×5 k-mesh): 7 s on 4 vCPUs (Intel Xeon).", "Our DFT code, HSE06 single point with band energies (9 atoms, 4×4×4 k-mesh, bands at 2 k-points): 8 s on 16 vCPUs (AMD EPYC).", "Our DFT code, r²SCAN single point with band energies (9 atoms, 252 k-points, bands at 4 k-points): 10 s on 4 vCPUs (Intel Xeon).", "Our DFT code, r²SCAN DFPT Γ-point phonons, permittivity and Born charges with their ground state (9 atoms, 5×5×5 k-mesh, further k-points of its own for the field's response): 13 s on 16 vCPUs (Intel Xeon).", "pydefect, finite-size charge corrections, 15 runs: 2 to 3 s each on 4 vCPUs, summing to 33 s.", "Its runs, timed or not, include those on the perfect crystal, and the semilocal search for the defect's structures."]}}